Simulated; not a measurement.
{"pair": "Be–Tl", "atomic_numbers": [4, 81], "series": ["Short-range repulsion between Be and another atom", "Short-range repulsion between Tl and another atom"], "about": "The energy of two neutral atoms as they're pushed together, over that of the separate atoms in the same method. It sets how an ion scatters and slows in plasma etching, sputtering and implantation. Each value is that of the lowest electronic state found with the nuclei at rest. A real collision can be too fast to stay in that state, and can eject electrons, and in a solid the neighbours change the last few eV.", "method": "All-electron calculations in PySCF, spin-unrestricted, with scalar relativity (spin-free X2C), Gaussian nuclei, density fitting and no spin–orbit coupling. The basis is Dyall's uncontracted all-electron triple-zeta one, to which we added even-tempered diffuse functions, and d and f functions in its gaps. It has no counterpoise correction. Of the functionals, r²SCAN is the main one, and only ωB97M-V has a term for dispersion.", "search": "At each distance r²SCAN searched the spins and the numbers of filled σ, π, δ and φ orbitals, in the like double-zeta basis, with real orbitals and the symmetry C2v. It moved one electron at a time, tried the neighbouring distances' configurations and orbitals, and tried opposite spins on the two atoms. The other methods ranked up to twelve of its configurations within 2 eV of its lowest, in that basis. Its own lowest few and each of theirs were then run in the triple-zeta basis, where each method gives its lowest. They all start from r²SCAN's orbitals, so they can miss a state that it puts higher or lacks, as where Hartree–Fock would part the two spins further, or slide into another of the same symmetry. No solution's stability was tested, so one may be a saddle point, and too high. For each free atom, up to eight within 2 eV were run in every method. A d-block atom was also run from every high-spin filling of its s and d orbitals, and of their hybrids. Under about 100 eV, Hartree–Fock then made a like search of its own for the pair, and gives the lower of its two results. MP2 and CCSD(T) weren't run on that search's states.", "correlated_methods": "CCSD(T) is unrestricted MP2 in the triple-zeta basis, plus the difference between CCSD(T) and MP2 in the double-zeta one, without its highest empty orbitals. For the pair it's the lowest over the configurations that are lowest in r²SCAN, ωB97M-V or MP2. A run with an amplitude over 0.6 has broken down, and isn't counted, for the pair or for an atom. CCSD(T) also needs the same Hartree–Fock determinant in both bases. So under 100 eV it isn't given where a jump in the difference between their MP2 correlation energies suggests otherwise, as at about 0.2% of points. MP2 and CCSD(T) correlate the outer 15 of the 85 electrons, and are given only at distances where a gap still lies between those and the rest. In MP2 tests of four heavy pairs that freeze shallow shells, that raised the repulsion by up to 4% at 20 to 110 eV, and by up to 16% at a few eV.", "formulas": "ZBL, Kr–C and Molière aren't calculations of this pair. They're the general screened Coulomb formulas that simulators of sputtering and implantation use, with the last two on Firsov's screening length, as in SDTrimSP's manual (Mutzke et al., report IPP 2019-02).", "numerical_checks": "A sample of 89 pairs was searched again, about twice as widely. Atoms with open d shells are the hardest to search, and there is one such atom in 39 of those pairs, and two in 14. Of the sample's 1845 distances, the second search was over 0.05 eV lower at 5 (at worst by 0.08 eV, for Mg–La at 2.2 Å, or 4% of its energy of 2.11 eV), and the first at 4 (at worst by 0.12 eV, for Br–Zr at 2 Å, or 7.1% of its energy of -1.67 eV). At 24 test geometries of 12 pairs, a much finer grid, exact integrals on the same density, and dropping fewer nearly dependent functions each moved r²SCAN's repulsion by at most 0.004 eV, and at most 0.7%.", "lab_check": "This sort of pair hasn't been checked against measurements, which we have only for pairs of noble gases. Pairs of noble gases missed our check against 26 curves of 14 pairs, which were fitted to the scattering of fast beams between 1954 and 1974, and mostly come from one review (Leonas, Sov. Phys. Usp. 15, 266 (1973)). At the middles of those curves, from 0.4 to 78 eV, r²SCAN's closest approach is off by a mean 5.4% (the mark was 5%, the signed mean is +3.7% and the worst 13%), CCSD(T)'s by 5.4% and the ZBL formula's by 9.7%. In its changes between pairs, of a mean 0.61 Å, r²SCAN is off by 21% (the mark was a third), with the right sign in 219 of the 222 over 0.1 Å.", "doubts": ["All the methods lack spin–orbit coupling, which is strong in Tl. In rough tests of six pairs with W, Pt, Pb or Bi (smeared r²SCAN without spin, in the double-zeta basis), it raised the repulsion by 8 to 48% at 2 to 5 eV, and moved it by up to 5% near 35 eV, and by at most 0.6% over 200 eV. So the last few eV are probably too low, and the free atom's spin needn't be the real one's."], "free_atoms_in_r²SCAN": {"Be": {"spin": 0, "highest_filled_level_eV": -5.75}, "Tl": {"spin": 1, "highest_filled_level_eV": -2.89}}, "energies_eV": [{"distance_Å": 0.15, "r²SCAN": 9334.9, "LDA": 9330.7, "PBE0": 9333.3, "ωB97M-V": 9333.9, "Hartree–Fock": 9332.8, "ZBL": 10446.0, "Kr–C": 9700.5, "Molière": 9327.5}, {"distance_Å": 0.2, "r²SCAN": 5186.9, "LDA": 5183.6, "PBE0": 5186.0, "ωB97M-V": 5186.6, "Hartree–Fock": 5185.4, "ZBL": 5957.2, "Kr–C": 5494.1, "Molière": 5351.7}, {"distance_Å": 0.25, "r²SCAN": 3212.4, "LDA": 3208.5, "PBE0": 3211.9, "ωB97M-V": 3212.7, "Hartree–Fock": 3212.9, "ZBL": 3692.3, "Kr–C": 3397.4, "Molière": 3391.4}, {"distance_Å": 0.3, "r²SCAN": 2125.4, "LDA": 2121.2, "PBE0": 2125.2, "ωB97M-V": 2126.1, "Hartree–Fock": 2127.7, "MP2": 2128.1, "CCSD(T)": 2128.2, "ZBL": 2420.9, "Kr–C": 2223.7, "Molière": 2296.0}, {"distance_Å": 0.35, "r²SCAN": 1455.1, "LDA": 1451.3, "PBE0": 1455.1, "ωB97M-V": 1455.7, "Hartree–Fock": 1457.6, "MP2": 1458.0, "CCSD(T)": 1458.1, "ZBL": 1654.8, "Kr–C": 1515.5, "Molière": 1626.8}, {"distance_Å": 0.4, "r²SCAN": 1023.3, "LDA": 1019.9, "PBE0": 1023.3, "ωB97M-V": 1023.7, "Hartree–Fock": 1025.3, "MP2": 1025.8, "CCSD(T)": 1025.8, "ZBL": 1168.6, "Kr–C": 1065.2, "Molière": 1190.4}, {"distance_Å": 0.45, "r²SCAN": 739.9, "LDA": 736.7, "PBE0": 739.9, "ωB97M-V": 740.3, "Hartree–Fock": 741.7, "MP2": 742.2, "CCSD(T)": 742.2, "ZBL": 847.2, "Kr–C": 767.3, "Molière": 891.6}, {"distance_Å": 0.5, "r²SCAN": 549.5, "LDA": 546.4, "PBE0": 549.5, "ωB97M-V": 549.9, "Hartree–Fock": 551.3, "MP2": 551.8, "CCSD(T)": 551.8, "ZBL": 627.6, "Kr–C": 564.2, "Molière": 679.4}, {"distance_Å": 0.6, "r²SCAN": 323.0, "LDA": 319.7, "PBE0": 323.0, "ωB97M-V": 323.4, "Hartree–Fock": 325.3, "MP2": 325.5, "CCSD(T)": 325.5, "ZBL": 362.5, "Kr–C": 320.5, "Molière": 409.1}, {"distance_Å": 0.7, "r²SCAN": 197.3, "LDA": 194.7, "PBE0": 197.4, "ωB97M-V": 197.9, "Hartree–Fock": 199.7, "MP2": 199.4, "CCSD(T)": 199.7, "ZBL": 220.5, "Kr–C": 191.7, "Molière": 254.6}, {"distance_Å": 0.8, "r²SCAN": 121.6, "LDA": 119.7, "PBE0": 121.7, "ωB97M-V": 122.1, "Hartree–Fock": 123.3, "MP2": 122.8, "CCSD(T)": 123.2, "ZBL": 139.4, "Kr–C": 119.2, "Molière": 162.1}, {"distance_Å": 0.9, "r²SCAN": 76.51, "LDA": 75.09, "PBE0": 76.71, "ωB97M-V": 77.09, "Hartree–Fock": 77.89, "MP2": 77.29, "CCSD(T)": 77.79, "ZBL": 90.82, "Kr–C": 76.34, "Molière": 104.9}, {"distance_Å": 1.0, "r²SCAN": 49.33, "LDA": 48.25, "PBE0": 49.6, "ωB97M-V": 49.97, "Hartree–Fock": 50.59, "MP2": 49.91, "CCSD(T)": 50.45, "ZBL": 60.6, "Kr–C": 50.0, "Molière": 68.79}, {"distance_Å": 1.1, "r²SCAN": 32.46, "LDA": 31.61, "PBE0": 32.79, "ωB97M-V": 33.17, "Hartree–Fock": 33.7, "MP2": 32.95, "CCSD(T)": 33.52, "ZBL": 41.25, "Kr–C": 33.33, "Molière": 45.56}, {"distance_Å": 1.2, "r²SCAN": 21.63, "LDA": 20.94, "PBE0": 21.99, "ωB97M-V": 22.39, "Hartree–Fock": 22.86, "MP2": 22.07, "CCSD(T)": 22.66, "ZBL": 28.58, "Kr–C": 22.52, "Molière": 30.42}, {"distance_Å": 1.3, "r²SCAN": 14.47, "LDA": 13.9, "PBE0": 14.84, "ωB97M-V": 15.28, "Hartree–Fock": 15.69, "MP2": 14.89, "CCSD(T)": 15.48, "ZBL": 20.12, "Kr–C": 15.37, "Molière": 20.46}, {"distance_Å": 1.4, "r²SCAN": 9.631, "LDA": 9.166, "PBE0": 10.02, "ωB97M-V": 10.48, "Hartree–Fock": 10.83, "MP2": 10.05, "CCSD(T)": 10.63, "ZBL": 14.37, "Kr–C": 10.58, "Molière": 13.84}, {"distance_Å": 1.5, "r²SCAN": 6.334, "LDA": 5.953, "PBE0": 6.727, "ωB97M-V": 7.217, "Hartree–Fock": 7.494, "MP2": 6.774, "CCSD(T)": 7.325, "ZBL": 10.4, "Kr–C": 7.338, "Molière": 9.411}, {"distance_Å": 1.6, "r²SCAN": 4.086, "LDA": 3.775, "PBE0": 4.477, "ωB97M-V": 4.995, "Hartree–Fock": 5.187, "MP2": 4.554, "CCSD(T)": 5.068, "ZBL": 7.615, "Kr–C": 5.116, "Molière": 6.428}, {"distance_Å": 1.8, "r²SCAN": 1.561, "LDA": 1.145, "PBE0": 1.885, "ωB97M-V": 2.18, "Hartree–Fock": 2.529, "MP2": 2.087, "CCSD(T)": 2.218, "ZBL": 4.223, "Kr–C": 2.521, "Molière": 3.033}, {"distance_Å": 2.0, "r²SCAN": 0.207, "LDA": -0.233, "PBE0": 0.392, "ωB97M-V": 0.697, "Hartree–Fock": 1.224, "MP2": 0.502, "CCSD(T)": 0.647, "ZBL": 2.434, "Kr–C": 1.26, "Molière": 1.449}, {"distance_Å": 2.2, "r²SCAN": -0.472, "LDA": -0.84, "PBE0": -0.308, "ωB97M-V": -0.001, "Hartree–Fock": 0.445, "MP2": -0.173, "CCSD(T)": -0.051, "ZBL": 1.448, "Kr–C": 0.636, "Molière": 0.699}, {"distance_Å": 2.4, "r²SCAN": -0.726, "LDA": -1.046, "PBE0": -0.584, "ωB97M-V": -0.288, "Hartree–Fock": 0.125, "MP2": -0.43, "CCSD(T)": -0.328, "ZBL": 0.884, "Kr–C": 0.324, "Molière": 0.34}], "closest_approach": {"about": "The turning point of a head-on collision with that energy in the centre-of-mass frame, by interpolating each method's energies.", "values": [{"energy_eV": 1, "distance_Å": {"r²SCAN": 1.868, "LDA": 1.816, "PBE0": 1.901, "ωB97M-V": 1.945, "Hartree–Fock": 2.045, "MP2": 1.92, "CCSD(T)": 1.94, "ZBL": 2.349, "Kr–C": 2.067, "Molière": 2.101}, "formulas'_errors_in_%_of_r²SCAN's_distance": {"ZBL": 25.8, "Kr–C": 10.7, "Molière": 12.5}, "of_the_methods_but_Hartree–Fock": {"spread_in_%_of_r²SCAN's_distance": 6.9, "against_ZBL": "all stop the atoms closer together"}}, {"energy_eV": 3, "distance_Å": {"r²SCAN": 1.669, "LDA": 1.646, "PBE0": 1.698, "ωB97M-V": 1.727, "Hartree–Fock": 1.752, "MP2": 1.713, "CCSD(T)": 1.732, "ZBL": 1.923, "Kr–C": 1.75, "Molière": 1.803}, "formulas'_errors_in_%_of_r²SCAN's_distance": {"ZBL": 15.2, "Kr–C": 4.8, "Molière": 8.0}, "of_the_methods_but_Hartree–Fock": {"spread_in_%_of_r²SCAN's_distance": 5.2, "against_ZBL": "all stop the atoms closer together"}}, {"energy_eV": 10, "distance_Å": {"r²SCAN": 1.391, "LDA": 1.379, "PBE0": 1.401, "ωB97M-V": 1.413, "Hartree–Fock": 1.422, "MP2": 1.401, "CCSD(T)": 1.416, "ZBL": 1.512, "Kr–C": 1.415, "Molière": 1.484}, "formulas'_errors_in_%_of_r²SCAN's_distance": {"ZBL": 8.7, "Kr–C": 1.8, "Molière": 6.7}, "of_the_methods_but_Hartree–Fock": {"spread_in_%_of_r²SCAN's_distance": 2.7, "against_ZBL": "all stop the atoms closer together"}}, {"energy_eV": 30, "distance_Å": {"r²SCAN": 1.119, "LDA": 1.113, "PBE0": 1.122, "ωB97M-V": 1.125, "Hartree–Fock": 1.13, "MP2": 1.123, "CCSD(T)": 1.128, "ZBL": 1.187, "Kr–C": 1.127, "Molière": 1.204}, "formulas'_errors_in_%_of_r²SCAN's_distance": {"ZBL": 6.0, "Kr–C": 0.6, "Molière": 7.5}, "of_the_methods_but_Hartree–Fock": {"spread_in_%_of_r²SCAN's_distance": 1.4, "against_ZBL": "all stop the atoms closer together"}}, {"energy_eV": 100, "distance_Å": {"r²SCAN": 0.842, "LDA": 0.838, "PBE0": 0.842, "ωB97M-V": 0.843, "Hartree–Fock": 0.845, "MP2": 0.844, "CCSD(T)": 0.845, "ZBL": 0.877, "Kr–C": 0.839, "Molière": 0.911}, "formulas'_errors_in_%_of_r²SCAN's_distance": {"ZBL": 4.2, "Kr–C": -0.3, "Molière": 8.3}, "of_the_methods_but_Hartree–Fock": {"spread_in_%_of_r²SCAN's_distance": 0.8, "against_ZBL": "all stop the atoms closer together"}}, {"energy_eV": 300, "distance_Å": {"r²SCAN": 0.615, "LDA": 0.613, "PBE0": 0.615, "ωB97M-V": 0.615, "Hartree–Fock": 0.616, "MP2": 0.616, "CCSD(T)": 0.616, "ZBL": 0.637, "Kr–C": 0.612, "Molière": 0.665}, "formulas'_errors_in_%_of_r²SCAN's_distance": {"ZBL": 3.6, "Kr–C": -0.4, "Molière": 8.2}, "of_the_methods_but_Hartree–Fock": {"spread_in_%_of_r²SCAN's_distance": 0.6, "against_ZBL": "all stop the atoms closer together"}}, {"energy_eV": 1000, "distance_Å": {"r²SCAN": 0.4034, "LDA": 0.4029, "PBE0": 0.4034, "ωB97M-V": 0.4035, "Hartree–Fock": 0.4037, "MP2": 0.4038, "CCSD(T)": 0.4038, "ZBL": 0.4238, "Kr–C": 0.4094, "Molière": 0.4297}, "formulas'_errors_in_%_of_r²SCAN's_distance": {"ZBL": 5.0, "Kr–C": 1.5, "Molière": 6.5}, "of_the_methods_but_Hartree–Fock": {"spread_in_%_of_r²SCAN's_distance": 0.2, "against_ZBL": "all stop the atoms closer together"}}, {"energy_eV": 3000, "distance_Å": {"r²SCAN": 0.2579, "LDA": 0.2577, "PBE0": 0.2578, "ωB97M-V": 0.2579, "Hartree–Fock": 0.2579, "ZBL": 0.2739, "Kr–C": 0.2641, "Molière": 0.265}, "formulas'_errors_in_%_of_r²SCAN's_distance": {"ZBL": 6.2, "Kr–C": 2.4, "Molière": 2.8}, "of_the_methods_but_Hartree–Fock": {"spread_in_%_of_r²SCAN's_distance": 0.1, "against_ZBL": "all stop the atoms closer together"}}]}, "momentum_transfer_cross_section": {"about": "The classical scattering integral of 1 − cos θ over the impact area, at that energy in the centre-of-mass frame, by our own quadrature. A calculated curve counts only where it's positive, so the pair's attraction is left out. The nuclear stopping is the energy that the moving atom loses to one at rest, integrated over the impact area, and so is that area times half its loss in a head-on collision. It's for the elements' mean masses, and leaves out electronic stopping.", "values": [{"energy_eV": 100, "area_Å²": {"r²SCAN": 2.68, "LDA": 2.66, "PBE0": 2.68, "ωB97M-V": 2.69, "Hartree–Fock": 2.7, "MP2": 2.69, "CCSD(T)": 2.7, "ZBL": 2.93, "Kr–C": 2.67, "Molière": 3.12}, "formulas'_errors_in_%_of_r²SCAN's_area": {"ZBL": 9.3, "Kr–C": -0.2, "Molière": 16.6}, "nuclear_stopping": {"Be on Tl": {"energy_in_the_laboratory_eV": 104, "eV_Å²": {"r²SCAN": 22.6, "ZBL": 24.7}}, "Tl on Be": {"energy_in_the_laboratory_eV": 2368, "eV_Å²": {"r²SCAN": 513.0, "ZBL": 561.0}}}}, {"energy_eV": 300, "area_Å²": {"r²SCAN": 1.5, "LDA": 1.49, "PBE0": 1.5, "ωB97M-V": 1.5, "Hartree–Fock": 1.51, "MP2": 1.51, "CCSD(T)": 1.51, "ZBL": 1.6, "Kr–C": 1.48, "Molière": 1.75}, "formulas'_errors_in_%_of_r²SCAN's_area": {"ZBL": 6.9, "Kr–C": -1.5, "Molière": 16.9}, "nuclear_stopping": {"Be on Tl": {"energy_in_the_laboratory_eV": 313, "eV_Å²": {"r²SCAN": 38.0, "ZBL": 40.7}}, "Tl on Be": {"energy_in_the_laboratory_eV": 7103, "eV_Å²": {"r²SCAN": 862.0, "ZBL": 922.0}}}}, {"energy_eV": 1000, "area_Å²": {"r²SCAN": 0.685, "LDA": 0.682, "PBE0": 0.685, "ωB97M-V": 0.685, "Hartree–Fock": 0.686, "MP2": 0.687, "CCSD(T)": 0.687, "ZBL": 0.747, "Kr–C": 0.695, "Molière": 0.796}, "formulas'_errors_in_%_of_r²SCAN's_area": {"ZBL": 9.1, "Kr–C": 1.5, "Molière": 16.2}, "nuclear_stopping": {"Be on Tl": {"energy_in_the_laboratory_eV": 1044, "eV_Å²": {"r²SCAN": 57.8, "ZBL": 63.1}}, "Tl on Be": {"energy_in_the_laboratory_eV": 23678, "eV_Å²": {"r²SCAN": 1310.0, "ZBL": 1430.0}}}}, {"energy_eV": 3000, "area_Å²": {"r²SCAN": 0.299, "LDA": 0.299, "PBE0": 0.299, "ωB97M-V": 0.299, "Hartree–Fock": 0.3, "ZBL": 0.332, "Kr–C": 0.31, "Molière": 0.327}, "formulas'_errors_in_%_of_r²SCAN's_area": {"ZBL": 11.0, "Kr–C": 3.6, "Molière": 9.4}, "nuclear_stopping": {"Be on Tl": {"energy_in_the_laboratory_eV": 3132, "eV_Å²": {"r²SCAN": 75.9, "ZBL": 84.2}}, "Tl on Be": {"energy_in_the_laboratory_eV": 71035, "eV_Å²": {"r²SCAN": 1720.0, "ZBL": 1910.0}}}}]}, "electronic_states": {"about": "In r²SCAN. The screening is the energy as a share of the bare nuclei's repulsion. The spin is the excess of electrons with one spin over those with the other, or 2S. Where S² is well over S(S + 1), the determinant mixes several spin states, and its spin needn't be the true ground state's. Other methods' spins are given where their lowest configuration's differs. A dipole is positive if the second atom's end is. The next configuration's energy is over the lowest's, and is given only where one that was run lies within 1 eV. It has to differ in its numbers of σ, π, δ or φ electrons, or of doubly filled orbitals.", "values": [{"distance_Å": 0.15, "screening": 0.3, "electrons": "30 σ, 35 π, 16 δ, 4 φ", "spin": 1, "S²": 0.76, "highest_filled_level_eV": -5.9, "dipole_D": -0.1, "starts_tried": 5}, {"distance_Å": 0.2, "screening": 0.222, "electrons": "30 σ, 35 π, 16 δ, 4 φ", "spin": 1, "S²": 0.76, "highest_filled_level_eV": -5.86, "dipole_D": -0.22, "starts_tried": 6}, {"distance_Å": 0.25, "screening": 0.172, "electrons": "30 σ, 35 π, 16 δ, 4 φ", "spin": 1, "S²": 0.76, "highest_filled_level_eV": -5.78, "dipole_D": -0.44, "starts_tried": 6}, {"distance_Å": 0.3, "screening": 0.137, "electrons": "30 σ, 35 π, 16 δ, 4 φ", "spin": 1, "S²": 0.76, "highest_filled_level_eV": -5.54, "dipole_D": -0.67, "starts_tried": 6}, {"distance_Å": 0.35, "screening": 0.109, "electrons": "30 σ, 35 π, 16 δ, 4 φ", "spin": 1, "S²": 0.76, "highest_filled_level_eV": -5.29, "dipole_D": -0.69, "starts_tried": 6}, {"distance_Å": 0.4, "screening": 0.0877, "electrons": "30 σ, 35 π, 16 δ, 4 φ", "spin": 1, "S²": 0.76, "highest_filled_level_eV": -5.16, "dipole_D": -0.61, "starts_tried": 5}, {"distance_Å": 0.45, "screening": 0.0714, "electrons": "30 σ, 35 π, 16 δ, 4 φ", "spin": 1, "S²": 0.76, "highest_filled_level_eV": -5.12, "dipole_D": -0.55, "starts_tried": 5}, {"distance_Å": 0.5, "screening": 0.0589, "electrons": "30 σ, 35 π, 16 δ, 4 φ", "spin": 1, "S²": 0.76, "highest_filled_level_eV": -5.14, "dipole_D": -0.57, "starts_tried": 5}, {"distance_Å": 0.6, "screening": 0.0415, "electrons": "30 σ, 35 π, 16 δ, 4 φ", "spin": 1, "S²": 0.76, "highest_filled_level_eV": -5.2, "dipole_D": -1.15, "starts_tried": 10}, {"distance_Å": 0.7, "screening": 0.0296, "electrons": "31 σ, 34 π, 16 δ, 4 φ", "spin": 3, "S²": 3.76, "highest_filled_level_eV": -5.89, "dipole_D": -1.34, "starts_tried": 12}, {"distance_Å": 0.8, "screening": 0.0208, "electrons": "31 σ, 34 π, 16 δ, 4 φ", "spin": 3, "S²": 3.76, "highest_filled_level_eV": -5.53, "dipole_D": -0.52, "next_configuration_eV": 0.87, "starts_tried": 11}, {"distance_Å": 0.9, "screening": 0.0148, "electrons": "31 σ, 34 π, 16 δ, 4 φ", "spin": 3, "S²": 3.76, "highest_filled_level_eV": -5.4, "dipole_D": 0.02, "next_configuration_eV": 0.93, "starts_tried": 11}, {"distance_Å": 1.0, "screening": 0.0106, "electrons": "31 σ, 34 π, 16 δ, 4 φ", "spin": 3, "S²": 3.76, "highest_filled_level_eV": -5.34, "dipole_D": 0.34, "starts_tried": 11}, {"distance_Å": 1.1, "screening": 0.00765, "electrons": "31 σ, 34 π, 16 δ, 4 φ", "spin": 3, "S²": 3.76, "highest_filled_level_eV": -5.29, "dipole_D": 0.57, "starts_tried": 11}, {"distance_Å": 1.2, "screening": 0.00556, "electrons": "31 σ, 34 π, 16 δ, 4 φ", "spin": 3, "S²": 3.76, "highest_filled_level_eV": -5.22, "dipole_D": 0.71, "starts_tried": 11}, {"distance_Å": 1.3, "screening": 0.00403, "electrons": "31 σ, 34 π, 16 δ, 4 φ", "spin": 3, "S²": 3.76, "highest_filled_level_eV": -5.13, "dipole_D": 0.76, "starts_tried": 12}, {"distance_Å": 1.4, "screening": 0.00289, "electrons": "31 σ, 34 π, 16 δ, 4 φ", "spin": 3, "S²": 3.76, "highest_filled_level_eV": -5.03, "dipole_D": 0.72, "next_configuration_eV": 0.96, "starts_tried": 12}, {"distance_Å": 1.5, "screening": 0.00204, "electrons": "31 σ, 34 π, 16 δ, 4 φ", "spin": 3, "S²": 3.76, "highest_filled_level_eV": -4.91, "dipole_D": 0.63, "next_configuration_eV": 0.78, "starts_tried": 12}, {"distance_Å": 1.6, "screening": 0.0014, "electrons": "31 σ, 34 π, 16 δ, 4 φ", "spin": 3, "S²": 3.76, "highest_filled_level_eV": -4.79, "dipole_D": 0.52, "next_configuration_eV": 0.57, "starts_tried": 12}, {"distance_Å": 1.8, "screening": 0.000602, "electrons": "31 σ, 34 π, 16 δ, 4 φ", "spin": 3, "S²": 3.76, "highest_filled_level_eV": -4.54, "dipole_D": 0.35, "spin_in_other_methods": {"LDA": 1, "PBE0": 1, "ωB97M-V": 1, "CCSD(T)": 1}, "next_configuration_eV": 0.12, "starts_tried": 14}, {"distance_Å": 2.0, "screening": 8.87e-05, "electrons": "32 σ, 33 π, 16 δ, 4 φ", "spin": 1, "S²": 0.83, "highest_filled_level_eV": -4.16, "dipole_D": 0.28, "next_configuration_eV": 0.33, "starts_tried": 13}, {"distance_Å": 2.2, "screening": -0.000222, "electrons": "32 σ, 33 π, 16 δ, 4 φ", "spin": 1, "S²": 0.83, "highest_filled_level_eV": -3.91, "dipole_D": 0.34, "next_configuration_eV": 0.65, "starts_tried": 12}, {"distance_Å": 2.4, "screening": -0.000374, "electrons": "32 σ, 33 π, 16 δ, 4 φ", "spin": 1, "S²": 0.82, "highest_filled_level_eV": -3.71, "dipole_D": 0.49, "next_configuration_eV": 0.37, "starts_tried": 12}]}, "convergence_with_the_basis": [{"distance_Å": 0.25, "r²SCAN_eV": {"double_zeta": 3225.7, "triple_zeta": 3212.4, "quadruple_zeta": 3210.6}, "triple_over_quadruple_in_%": 0.1}, {"distance_Å": 0.6, "r²SCAN_eV": {"double_zeta": 326.5, "triple_zeta": 323.0, "quadruple_zeta": 322.6}, "triple_over_quadruple_in_%": 0.1}, {"distance_Å": 1.1, "r²SCAN_eV": {"double_zeta": 33.13, "triple_zeta": 32.46, "quadruple_zeta": 32.38}, "triple_over_quadruple_in_%": 0.2}, {"distance_Å": 1.6, "r²SCAN_eV": {"double_zeta": 4.23, "triple_zeta": 4.086, "quadruple_zeta": 4.062}, "triple_over_quadruple_in_%": 0.6}], "against_VASP": {"about": "How close VASP's PAW files can come. These are other runs than those above: r²SCAN without spin and with Fermi smearing of 0.3 eV, for the pair and its atoms, so that both codes treat spin and occupations alike. The values are free energies. VASP had its PBE-made files, a cubic box of 11 Å and the stated cutoff. Its error is against PySCF with all electrons, and includes those of its frozen cores, its overlapping spheres, its cutoff and its box, and that of PySCF's basis. The box's reached 3.5% in tests with Cs, at 3 eV. VASP's error is given as a percentage only where the all-electron repulsion is over 3 eV. A null is a run that didn't converge or finish, as VASP's may not where its spheres overlap far.", "values": [{"distance_Å": 0.7, "all_electrons_eV": 198.2, "VASP_eV": {"Be and Tl at 400 eV": 61.21, "Be_sv and Tl_d at 400 eV": 159.8, "Be_sv_GW and Tl_sv_GW at 900 eV": 229.0}, "error_in_%": {"Be and Tl at 400 eV": -69.1, "Be_sv and Tl_d at 400 eV": -19.4, "Be_sv_GW and Tl_sv_GW at 900 eV": 15.5}}, {"distance_Å": 0.8, "all_electrons_eV": 122.3, "VASP_eV": {"Be and Tl at 400 eV": 46.98, "Be_sv and Tl_d at 400 eV": 101.6, "Be_sv_GW and Tl_sv_GW at 900 eV": 136.8}, "error_in_%": {"Be and Tl at 400 eV": -61.6, "Be_sv and Tl_d at 400 eV": -17.0, "Be_sv_GW and Tl_sv_GW at 900 eV": 11.8}}, {"distance_Å": 0.9, "all_electrons_eV": 77.27, "VASP_eV": {"Be and Tl at 400 eV": 36.31, "Be_sv and Tl_d at 400 eV": 66.14, "Be_sv_GW and Tl_sv_GW at 900 eV": 84.54}, "error_in_%": {"Be and Tl at 400 eV": -53.0, "Be_sv and Tl_d at 400 eV": -14.4, "Be_sv_GW and Tl_sv_GW at 900 eV": 9.4}}, {"distance_Å": 1.0, "all_electrons_eV": 50.15, "VASP_eV": {"Be and Tl at 400 eV": 28.2, "Be_sv and Tl_d at 400 eV": 44.16, "Be_sv_GW and Tl_sv_GW at 900 eV": 53.43}, "error_in_%": {"Be and Tl at 400 eV": -43.8, "Be_sv and Tl_d at 400 eV": -11.9, "Be_sv_GW and Tl_sv_GW at 900 eV": 6.5}}, {"distance_Å": 1.1, "all_electrons_eV": 33.31, "VASP_eV": {"Be and Tl at 400 eV": 21.91, "Be_sv and Tl_d at 400 eV": 30.65, "Be_sv_GW and Tl_sv_GW at 900 eV": 34.44}, "error_in_%": {"Be and Tl at 400 eV": -34.2, "Be_sv and Tl_d at 400 eV": -8.0, "Be_sv_GW and Tl_sv_GW at 900 eV": 3.4}}, {"distance_Å": 1.2, "all_electrons_eV": 22.48, "VASP_eV": {"Be and Tl at 400 eV": 16.93, "Be_sv and Tl_d at 400 eV": 21.92, "Be_sv_GW and Tl_sv_GW at 900 eV": 22.86}, "error_in_%": {"Be and Tl at 400 eV": -24.7, "Be_sv and Tl_d at 400 eV": -2.5, "Be_sv_GW and Tl_sv_GW at 900 eV": 1.7}}, {"distance_Å": 1.3, "all_electrons_eV": 15.29, "VASP_eV": {"Be and Tl at 400 eV": 12.93, "Be_sv and Tl_d at 400 eV": 15.71, "Be_sv_GW and Tl_sv_GW at 900 eV": 15.52}, "error_in_%": {"Be and Tl at 400 eV": -15.5, "Be_sv and Tl_d at 400 eV": 2.8, "Be_sv_GW and Tl_sv_GW at 900 eV": 1.5}}, {"distance_Å": 1.4, "all_electrons_eV": 10.39, "VASP_eV": {"Be and Tl at 400 eV": 9.699, "Be_sv and Tl_d at 400 eV": 11.0, "Be_sv_GW and Tl_sv_GW at 900 eV": 10.57}, "error_in_%": {"Be and Tl at 400 eV": -6.7, "Be_sv and Tl_d at 400 eV": 5.8, "Be_sv_GW and Tl_sv_GW at 900 eV": 1.7}}, {"distance_Å": 1.5, "all_electrons_eV": 6.989, "VASP_eV": {"Be and Tl at 400 eV": 7.101, "Be_sv and Tl_d at 400 eV": 7.423, "Be_sv_GW and Tl_sv_GW at 900 eV": 7.102}, "error_in_%": {"Be and Tl at 400 eV": 1.6, "Be_sv and Tl_d at 400 eV": 6.2, "Be_sv_GW and Tl_sv_GW at 900 eV": 1.6}}, {"distance_Å": 1.6, "all_electrons_eV": 4.593, "VASP_eV": {"Be and Tl at 400 eV": 5.025, "Be_sv and Tl_d at 400 eV": 4.829, "Be_sv_GW and Tl_sv_GW at 900 eV": 4.657}, "error_in_%": {"Be and Tl at 400 eV": 9.4, "Be_sv and Tl_d at 400 eV": 5.1, "Be_sv_GW and Tl_sv_GW at 900 eV": 1.4}}, {"distance_Å": 1.8, "all_electrons_eV": 1.682, "VASP_eV": {"Be and Tl at 400 eV": 2.155, "Be_sv and Tl_d at 400 eV": 1.74, "Be_sv_GW and Tl_sv_GW at 900 eV": 1.712}}]}, "run_times": ["a free atom's levels in PySCF, in r²SCAN and then Hartree–Fock, to choose its frozen core, 2 runs (1 atoms): 2 to 9 s each on 16 vCPUs (AMD EPYC).", "all-electron runs of a free atom in PySCF: a search of its configurations in r²SCAN, and then LDA, PBE0, ωB97M-V, Hartree–Fock, MP2 and CCSD(T), 2 runs (1 atoms): 6 to 54 s each on 16 vCPUs (AMD EPYC, Intel Xeon).", "all-electron runs of the pair at each distance in PySCF: a search of its configurations in r²SCAN, and then LDA, PBE0, ωB97M-V, Hartree–Fock, MP2 and CCSD(T) (2 atoms): 1,547 s on 32 vCPUs (AMD EPYC).", "a search of the pair's configurations, in all-electron Hartree–Fock in PySCF (2 atoms): 1,543 s on 16 vCPUs (AMD EPYC).", "all-electron r²SCAN single points without spin in PySCF, of the pair and its atoms (2 atoms): 77 s on 16 vCPUs (Intel Xeon)."]}